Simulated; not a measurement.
{"formula": "BaAuScTe2Se", "space_group": "Cmcm", "property": "Mössbauer parameters", "of": {"nucleus": "197Au"}, "method": {"name": "r²SCAN+rVV10", "program": "dft", "known_error": "Those of linear gold(I) were 11 to 38% too small, and those of square-planar gold(III) up to 1.9 mm/s off, most of all where the measured one is near zero."}, "notes": ["Spin–orbit coupling is left out, which can move the gradients at and beside Au and Te. In our tests it moved some heavy elements' by next to nothing, and Bi's in Bi₂Se₃ by over half.", "The remaining notes are on the crystal's structure and ground state.", "Without spin–orbit coupling, a narrow gap in r²SCAN+rVV10 of a compound of Sb, Te, Hg or Tl can be too wide as well as too narrow.", "With spin–orbit coupling a gap in r²SCAN+rVV10 is usually too narrow, so it needn't be nearer the real one than the gap without."], "values": {"sites": {"Au": {"isomer_shift_mm_per_s": null, "quadrupole_splitting_mm_per_s": -0.34, "Vzz_1e21_V_per_m2": -3.17, "asymmetry": 0.35, "Vzz_axis": "along c"}}}, "structure": {"cell": {"a": 4.304, "b": 14.514, "c": 10.797}, "sites": [["Ba", "4c", 0, 0.2558, 0.25], ["Au", "4c", 0, 0.5339, 0.25], ["Sc", "4a", 0, 0, 0], ["Te", "8f", 0, 0.3625, 0.5425], ["Se", "4c", 0, 0.9284, 0.25]], "relaxed_in": "r²SCAN+rVV10", "starting_structure": "a calculated one from the Open Quantum Materials Database"}, "ground_state": {"method": "r²SCAN+rVV10", "program": "dft", "energy_above_hull_meV_per_atom": 84, "magnetic_order": "none"}, "notes_on_the_results": {"notes": ["The parameters are for atoms at rest. Velocities are for the γ ray of 77.3 keV. The splitting has the sign of eQVzz, for the ground level's tabulated quadrupole moment Q of +547 mb (Stone, IAEA, INDC(NDS)-0833, 2021).", "At Au the isomer shift comes out as −0.97 mm/s.", "By Löwdin's projections in the DFT code, Au's d orbitals hold 9.75 electrons, and dxy + dx²−y² − (dxz + dyz)/2 − dz² is +0.01, with z along the axis of Vzz. These counts move charge from anions to cations, so they compare only between sites with like neighbours, and to about 0.03 electron. A positive imbalance makes Vzz more positive, but uneven p orbitals, which aren't counted, often outweigh it.", "The isomer shift is against a source in Pt, from the density at the nucleus by a straight line that is fitted to the measured shifts of 12 sites. It misses those by nearly a fifth of their range, so the shift isn't given as a value."]}, "run_times": {"this_property": ["r²SCAN+rVV10 single point with electric field gradients (12 atoms, 120 k-points): 46 s on 4 vCPUs (Intel Xeon).", "r²SCAN+rVV10 single point (12 atoms, 120 k-points): 39 s on 4 vCPUs (AMD EPYC).", "Together these used 5.7 vCPU-minutes."]}}